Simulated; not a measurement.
{"formula": "CaAg2MgF6", "space_group": "P2_1/c", "property": "effective masses", "method": {"name": "r²SCAN without spin–orbit coupling or phonons, as the bare bands' conductivity masses, averaged over each edge's carriers at 300 K", "program": "The DFT code and BoltzTraP2 26.3.1", "known_error": "We have no test on bands as narrow as its holes', whose masses depend strongly on the functional, and whose real carriers often hop as small polarons, while in our tests the electrons' masses of 12 semiconductors were 8% off HSE06's."}, "notes": ["A carrier's mass is the harmonic mean over directions.", "The distance to the next band is the least at one k-point, among the states within 0.1 eV of the edge.", "Values are capped at 50 mₑ. A heavier mass is only rough, and the interpolation's noise can make it far too light.", "Coordinates of k are in the reciprocal axes of the conventional cell.", "The remaining notes are on the crystal's structure and ground state.", "r²SCAN puts Cu's and Ag's filled d levels too high, so such a compound's gap is typically 1 to 2 eV too narrow, and can close."], "values": {"electron_mass_mₑ": 0.53, "electron_masses_by_direction_mₑ": {"at 5° from a": 0.51, "along b": 0.53, "at 5° from the normal to the ab plane": 0.54}, "electron_density_of_states_mass_mₑ": 0.52, "effective_density_of_conduction_states_at_300_K_per_cm3": 9.4e+18, "conduction_bottom_at": "Γ", "distance_to_the_next_conduction_band_eV": 2.14, "hole_mass_mₑ": 19, "hole_masses_by_direction_mₑ": {"along a": 9.4, "along b": 28, "normal to the ab plane": "over 50"}, "hole_density_of_states_mass_mₑ": 20, "effective_density_of_valence_states_at_300_K_per_cm3": 2.2e+21, "valence_top_at": "zone-boundary point k = (0.5, 0, 0)", "distance_to_the_next_valence_band_eV": 0.0}, "structure": {"cell": {"a": 5.703, "b": 5.812, "c": 9.879, "beta": 124.78}, "sites": [["Ag", "4e", 0.2645, 0.0446, 0.7503], ["Ca", "2a", 0, 0, 0], ["Mg", "2d", 0.5, 0, 0.5], ["F", "4e", 0.1645, 0.0345, 0.2668], ["F", "4e", 0.2759, 0.6937, 0.0524], ["F", "4e", 0.3682, 0.2223, 0.0569]], "relaxed_in": "r²SCAN", "starting_structure": "a calculated one from the Alexandria database"}, "ground_state": {"method": "r²SCAN", "program": "dft", "energy_above_hull_meV_per_atom": 37, "magnetic_order": "none"}, "notes_on_the_results": {"notes": ["Holes, whose edge lies at the zone-boundary point k = (0.5, 0, 0): 9.39 mₑ along a, 27.5 along b and 91 normal to the ab plane, with a harmonic mean of 19.5. Their density-of-states mass, with all bands and valleys, is 19.8 mₑ. At the edge's own wavevector, the next band lies 0.01 eV lower. Among the states within 0.1 eV of the edge, that vertical distance falls to zero."]}, "run_times": {"this_property": ["r²SCAN single point with band energies, 5 runs (20 atoms, 36 k-points): from 10 s (bands at 154 k-points) to 21 s (bands at 320 k-points) on 16 vCPUs (AMD EPYC), summing to 79 s.", "r²SCAN single point with band energies (20 atoms, 36 k-points, bands at 1 k-point): 12 s on 4 vCPUs (AMD EPYC).", "BoltzTraP2, band interpolation and Boltzmann transport (20 atoms, 13 bands, 402 irreducible k-points): 8 s on 4 vCPUs (AMD EPYC).", "Together these used 22 vCPU-minutes."]}}